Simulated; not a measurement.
{"formula": "Nb5VRu4", "space_group": "C2/m", "property": "Mössbauer parameters", "of": {"nucleus": "99Ru"}, "method": {"name": "r²SCAN", "program": "dft", "known_error": "In our tests its isomer shifts missed 11 measured ones by 0.06 mm/s on average, of a range of 1.9."}, "notes": ["The parameters are for atoms at rest. Velocities are for the γ ray of 89.4 keV. The coupling is eQVzz, for the excited level's tabulated quadrupole moment Q of +231 mb (Stone, IAEA, INDC(NDS)-0833, 2021). A site's number counts its element's sites in the structure's order.", "The hyperfine field rests on the calculated magnetic order, leaves out its orbital and dipolar parts, which can be as large, and isn't given as a value. In our tests on two oxides, with parallel spins, it was 0.9 and 2.9 times the measured one.", "The isomer shift is against Ru metal, from the density at the nucleus by a straight line that is fitted to the measured shifts of 11 sites. Four of those are complex ions, which we calculated in salts of our own choice. We haven't compared this nucleus's calculated couplings with measured ones.", "The gradients are those of the magnetic state, whose order, uneven filling of the orbitals or slight distortion can give a site a gradient or an asymmetry that the structure's symmetry forbids.", "The remaining notes are on the crystal's structure and ground state.", "r²SCAN can give a metal moments that are too large, or that the real one lacks, and can choose the wrong order."], "structure": {"cell": {"a": 13.417, "b": 4.457, "c": 5.467, "beta": 105.9}, "sites": [["Nb", "2a", 0, 0, 0], ["Nb", "4i", 0.1967, 0, 0.2989], ["Nb", "4i", 0.403, 0, 0.1121], ["V", "2c", 0, 0, 0.5], ["Ru", "4i", 0.2025, 0, 0.7999], ["Ru", "4i", 0.3979, 0, 0.5923]], "relaxed_in": "r²SCAN", "starting_structure": "a calculated one from the Alexandria database"}, "values": {"sites": {"Ru1": {"isomer_shift_mm_per_s": 0.01, "quadrupole_coupling_mm_per_s": -0.25, "Vzz_1e21_V_per_m2": -3.2, "asymmetry": 0.34, "Vzz_axis": "at 69° to its shortest bond (to Nb)", "contact_hyperfine_field_T": null}, "Ru2": {"isomer_shift_mm_per_s": 0.05, "quadrupole_coupling_mm_per_s": 0.29, "Vzz_1e21_V_per_m2": 3.76, "asymmetry": 0.46, "Vzz_axis": "at 57° to its shortest bond (to Nb)", "contact_hyperfine_field_T": null}}, "mean_isomer_shift_mm_per_s": 0.03}, "ground_state": {"method": "r²SCAN", "program": "dft", "energy_above_hull_meV_per_atom": 41, "magnetic_order": "antiferromagnetic"}, "notes_on_the_results": {"notes": ["At Ru1 the calculation gives a contact hyperfine field of size 2.4 T.", "At Ru2 the calculation gives a contact hyperfine field of size 0.5 T.", "By Löwdin's projections, Ru1's d orbitals hold 7.30 electrons, and dxy + dx²−y² − (dxz + dyz)/2 − dz² is −0.02, with z along the axis of Vzz; Ru2's d orbitals hold 7.30 electrons, and dxy + dx²−y² − (dxz + dyz)/2 − dz² is +0.03, with z along the axis of Vzz. These counts move charge from anions to cations, so they compare only between sites with like neighbours, and to about 0.03 electron. A positive imbalance makes Vzz more positive, but uneven p orbitals, which aren't counted, often outweigh it."]}, "run_times": {"this_property": ["r²SCAN single point with electric field gradients, 2 runs (20 atoms, spin-polarised): 3.6 min (315 k-points) and 6.5 min (648 k-points) on 16 vCPUs (AMD EPYC).", "r²SCAN single point (20 atoms, 336 k-points, spin-polarised): 5.5 min on 16 vCPUs (AMD EPYC).", "Together these used 4.2 vCPU-hours."]}}